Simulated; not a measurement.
{"series": "A molecule breaks one of a surface atom's bonds (the etchant: HF; the proton's relay: H₂O; the surface: α-cristobalite SiO₂(101) with 4.9 single silanols per nm²; the site: 1; the bond: to *CH₂ (a back bond); the atom's bonds to the solid: 1; the added atom: Si through CH₂)", "what_changes": "the atom's end groups", "about": "These values are gathered from the members' own records, and the series may have further members that aren't given here. A pair of members is compared in the methods that have both. The methods disagree on it if two put it in opposite orders, each by more than any stated margin, and it's otherwise too close to tell if one is within that margin. Signs are counted likewise. A percentage is null where the mean size is within the margin. Agreement between methods doesn't show that they're right.", "quantities": [{"quantity": "the barrier from the lowest earlier minimum on the surface to the saddle, in eV", "methods_and_checks": ["Plane-wave PAW DFT on slabs in VASP 6.6.1, with no zero-point terms. A learned potential proposed the structures, r²SCAN+rVV10 converged them, and any other method is a single point on those. Where 17 saddles from the same search were set against experiments, mostly for small molecules on silicon and metals, r²SCAN+rVV10's energy from the gas was off by 0.38 eV on average (70% of their mean size), and too low in 16. Against seven measured activation energies of eliminations from silanes, halodisilanes and germanes in the gas, r²SCAN+rVV10 with zero-point terms was off by 0.18 eV on average (8%), and missed our mark on the changes between like reactions (0.28 eV off, or about 100% of their mean size). On those molecules ωB97M-V (7%) and CCSD(T) (5%) met our marks. The highest step of one atom's removal didn't predict the measured activation energies of eight whole etches of Si and SiO₂, and missed our mark. Three of those, all by halogens or their atoms, had a stage for which no path to a stable product was found, and the other five were off by 0.8 eV on average (about 80%). These checks, and any counts of repeated searches, are from calculations in our DFT code, another code. The quickest 26 of 28 steps that were searched afresh in both codes had the same sort of outcome, though in one a search found only a part of the path. Their r²SCAN+rVV10 barriers and other energies differed by a mean 0.018 eV (under 2%), and by at most 0.05 eV but for two reaction energies (0.13 and 0.28 eV), whose searches probably found different products. The other 2 weren't compared. RPBE has no dispersion term, so can put a state that dispersion binds, as it does a large adsorbed molecule, far too high. The methods' agreement is therefore also counted without it. A value “on a cluster” is a hybrid's on the slab, corrected to the named method on a cluster that is cut from it, and so isn't independent of that hybrid's."], "members": [{"member": "(CH₃)₃", "r²SCAN+rVV10": 1.49, "CCSD(T) on a cluster": 1.88, "HSE06-D3(BJ)": 1.75, "rev-vdW-DF2": 1.51, "RPBE": 1.75, "ωB97M-V on a cluster": 1.73}, {"member": "F(CH₃)₂", "r²SCAN+rVV10": 1.9, "CCSD(T) on a cluster": 2.21, "HSE06-D3(BJ)": 2.1, "rev-vdW-DF2": 1.92, "RPBE": 2.26, "ωB97M-V on a cluster": 2.05}, {"member": "F₃", "r²SCAN+rVV10": 1.69, "CCSD(T) on a cluster": 2.02, "HSE06-D3(BJ)": 1.94, "rev-vdW-DF2": 1.79, "RPBE": 2.1, "ωB97M-V on a cluster": 1.9}], "agreement": {"margin": 0.03, "all methods but CCSD(T) on a cluster and RPBE and ωB97M-V on a cluster": {"on_each_member's_sign": {"agree": 3, "disagree": 0}, "on_each_pair's_order": {"agree": 3, "disagree": 0}}, "all methods": {"on_each_member's_sign": {"agree": 3, "disagree": 0}, "on_each_pair's_order": {"agree": 3, "disagree": 0}}, "HSE06-D3(BJ) against r²SCAN+rVV10": {"on_each_member's_sign": {"agree": 3, "disagree": 0}, "on_each_pair's_order": {"agree": 3, "disagree": 0}, "mean_difference": 0.237, "mean_absolute_difference_as_percent_of_the_mean_size": 14.0, "mean_absolute_difference_in_changes_between_members_as_percent_of_their_mean_size": 14.6}, "rev-vdW-DF2 against r²SCAN+rVV10": {"on_each_member's_sign": {"agree": 3, "disagree": 0}, "on_each_pair's_order": {"agree": 3, "disagree": 0}, "mean_difference": 0.0467, "mean_absolute_difference_as_percent_of_the_mean_size": 2.8, "mean_absolute_difference_in_changes_between_members_as_percent_of_their_mean_size": 19.5}, "CCSD(T) on a cluster against r²SCAN+rVV10": {"on_each_member's_sign": {"agree": 3, "disagree": 0}, "on_each_pair's_order": {"agree": 3, "disagree": 0}, "mean_difference": 0.343, "mean_absolute_difference_as_percent_of_the_mean_size": 20.3, "mean_absolute_difference_in_changes_between_members_as_percent_of_their_mean_size": 19.5}, "RPBE against r²SCAN+rVV10": {"on_each_member's_sign": {"agree": 3, "disagree": 0}, "on_each_pair's_order": {"agree": 3, "disagree": 0}, "mean_difference": 0.343, "mean_absolute_difference_as_percent_of_the_mean_size": 20.3, "mean_absolute_difference_in_changes_between_members_as_percent_of_their_mean_size": 36.6}, "ωB97M-V on a cluster against r²SCAN+rVV10": {"on_each_member's_sign": {"agree": 3, "disagree": 0}, "on_each_pair's_order": {"agree": 3, "disagree": 0}, "mean_difference": 0.2, "mean_absolute_difference_as_percent_of_the_mean_size": 11.8, "mean_absolute_difference_in_changes_between_members_as_percent_of_their_mean_size": 22.0}}}, {"quantity": "the largest rise on the whole way from the reactants to the products, any desorption included, in eV", "methods_and_checks": ["Plane-wave PAW DFT on slabs in VASP 6.6.1, with no zero-point terms. A learned potential proposed the structures, r²SCAN+rVV10 converged them, and any other method is a single point on those. Where 17 saddles from the same search were set against experiments, mostly for small molecules on silicon and metals, r²SCAN+rVV10's energy from the gas was off by 0.38 eV on average (70% of their mean size), and too low in 16. Against seven measured activation energies of eliminations from silanes, halodisilanes and germanes in the gas, r²SCAN+rVV10 with zero-point terms was off by 0.18 eV on average (8%), and missed our mark on the changes between like reactions (0.28 eV off, or about 100% of their mean size). On those molecules ωB97M-V (7%) and CCSD(T) (5%) met our marks. The highest step of one atom's removal didn't predict the measured activation energies of eight whole etches of Si and SiO₂, and missed our mark. Three of those, all by halogens or their atoms, had a stage for which no path to a stable product was found, and the other five were off by 0.8 eV on average (about 80%). These checks, and any counts of repeated searches, are from calculations in our DFT code, another code. The quickest 26 of 28 steps that were searched afresh in both codes had the same sort of outcome, though in one a search found only a part of the path. Their r²SCAN+rVV10 barriers and other energies differed by a mean 0.018 eV (under 2%), and by at most 0.05 eV but for two reaction energies (0.13 and 0.28 eV), whose searches probably found different products. The other 2 weren't compared. RPBE has no dispersion term, so can put a state that dispersion binds, as it does a large adsorbed molecule, far too high. The methods' agreement is therefore also counted without it. A value “on a cluster” is a hybrid's on the slab, corrected to the named method on a cluster that is cut from it, and so isn't independent of that hybrid's."], "members": [{"member": "(CH₃)₃", "r²SCAN+rVV10": 1.49, "CCSD(T) on a cluster": 1.88, "HSE06-D3(BJ)": 1.75, "rev-vdW-DF2": 1.51, "RPBE": 1.75, "ωB97M-V on a cluster": 1.73}, {"member": "F(CH₃)₂", "r²SCAN+rVV10": 1.9, "CCSD(T) on a cluster": 2.21, "HSE06-D3(BJ)": 2.1, "rev-vdW-DF2": 1.92, "RPBE": 2.26, "ωB97M-V on a cluster": 2.05}, {"member": "F₃", "r²SCAN+rVV10": 1.69, "CCSD(T) on a cluster": 2.02, "HSE06-D3(BJ)": 1.94, "rev-vdW-DF2": 1.79, "RPBE": 2.1, "ωB97M-V on a cluster": 1.9}], "agreement": {"margin": 0.03, "all methods but CCSD(T) on a cluster and RPBE and ωB97M-V on a cluster": {"on_each_member's_sign": {"agree": 3, "disagree": 0}, "on_each_pair's_order": {"agree": 3, "disagree": 0}}, "all methods": {"on_each_member's_sign": {"agree": 3, "disagree": 0}, "on_each_pair's_order": {"agree": 3, "disagree": 0}}, "HSE06-D3(BJ) against r²SCAN+rVV10": {"on_each_member's_sign": {"agree": 3, "disagree": 0}, "on_each_pair's_order": {"agree": 3, "disagree": 0}, "mean_difference": 0.237, "mean_absolute_difference_as_percent_of_the_mean_size": 14.0, "mean_absolute_difference_in_changes_between_members_as_percent_of_their_mean_size": 14.6}, "rev-vdW-DF2 against r²SCAN+rVV10": {"on_each_member's_sign": {"agree": 3, "disagree": 0}, "on_each_pair's_order": {"agree": 3, "disagree": 0}, "mean_difference": 0.0467, "mean_absolute_difference_as_percent_of_the_mean_size": 2.8, "mean_absolute_difference_in_changes_between_members_as_percent_of_their_mean_size": 19.5}, "CCSD(T) on a cluster against r²SCAN+rVV10": {"on_each_member's_sign": {"agree": 3, "disagree": 0}, "on_each_pair's_order": {"agree": 3, "disagree": 0}, "mean_difference": 0.343, "mean_absolute_difference_as_percent_of_the_mean_size": 20.3, "mean_absolute_difference_in_changes_between_members_as_percent_of_their_mean_size": 19.5}, "RPBE against r²SCAN+rVV10": {"on_each_member's_sign": {"agree": 3, "disagree": 0}, "on_each_pair's_order": {"agree": 3, "disagree": 0}, "mean_difference": 0.343, "mean_absolute_difference_as_percent_of_the_mean_size": 20.3, "mean_absolute_difference_in_changes_between_members_as_percent_of_their_mean_size": 36.6}, "ωB97M-V on a cluster against r²SCAN+rVV10": {"on_each_member's_sign": {"agree": 3, "disagree": 0}, "on_each_pair's_order": {"agree": 3, "disagree": 0}, "mean_difference": 0.2, "mean_absolute_difference_as_percent_of_the_mean_size": 11.8, "mean_absolute_difference_in_changes_between_members_as_percent_of_their_mean_size": 22.0}}}, {"quantity": "the saddle's energy from the gas, in eV", "methods_and_checks": ["Plane-wave PAW DFT on slabs in VASP 6.6.1, with no zero-point terms. A learned potential proposed the structures, r²SCAN+rVV10 converged them, and any other method is a single point on those. Where 17 saddles from the same search were set against experiments, mostly for small molecules on silicon and metals, r²SCAN+rVV10's energy from the gas was off by 0.38 eV on average (70% of their mean size), and too low in 16. Against seven measured activation energies of eliminations from silanes, halodisilanes and germanes in the gas, r²SCAN+rVV10 with zero-point terms was off by 0.18 eV on average (8%), and missed our mark on the changes between like reactions (0.28 eV off, or about 100% of their mean size). On those molecules ωB97M-V (7%) and CCSD(T) (5%) met our marks. The highest step of one atom's removal didn't predict the measured activation energies of eight whole etches of Si and SiO₂, and missed our mark. Three of those, all by halogens or their atoms, had a stage for which no path to a stable product was found, and the other five were off by 0.8 eV on average (about 80%). These checks, and any counts of repeated searches, are from calculations in our DFT code, another code. The quickest 26 of 28 steps that were searched afresh in both codes had the same sort of outcome, though in one a search found only a part of the path. Their r²SCAN+rVV10 barriers and other energies differed by a mean 0.018 eV (under 2%), and by at most 0.05 eV but for two reaction energies (0.13 and 0.28 eV), whose searches probably found different products. The other 2 weren't compared. RPBE has no dispersion term, so can put a state that dispersion binds, as it does a large adsorbed molecule, far too high. The methods' agreement is therefore also counted without it. A value “on a cluster” is a hybrid's on the slab, corrected to the named method on a cluster that is cut from it, and so isn't independent of that hybrid's."], "members": [{"member": "(CH₃)₃", "r²SCAN+rVV10": 0.03, "CCSD(T) on a cluster": 0.62, "HSE06-D3(BJ)": 0.39, "rev-vdW-DF2": 0.14, "RPBE": 0.91, "ωB97M-V on a cluster": 0.43}, {"member": "F(CH₃)₂", "r²SCAN+rVV10": 0.55, "CCSD(T) on a cluster": 1.05, "HSE06-D3(BJ)": 0.84, "rev-vdW-DF2": 0.65, "RPBE": 1.48, "ωB97M-V on a cluster": 0.85}, {"member": "F₃", "r²SCAN+rVV10": 0.25, "CCSD(T) on a cluster": 0.74, "HSE06-D3(BJ)": 0.54, "rev-vdW-DF2": 0.42, "RPBE": 1.2, "ωB97M-V on a cluster": 0.57}], "agreement": {"margin": 0.03, "all methods but CCSD(T) on a cluster and RPBE and ωB97M-V on a cluster": {"on_each_member's_sign": {"agree": 2, "disagree": 0, "too_close_to_tell": 1}, "on_each_pair's_order": {"agree": 3, "disagree": 0}}, "all methods": {"on_each_member's_sign": {"agree": 2, "disagree": 0, "too_close_to_tell": 1}, "on_each_pair's_order": {"agree": 3, "disagree": 0}}, "HSE06-D3(BJ) against r²SCAN+rVV10": {"on_each_member's_sign": {"agree": 2, "disagree": 0, "too_close_to_tell": 1}, "on_each_pair's_order": {"agree": 3, "disagree": 0}, "mean_difference": 0.313, "mean_absolute_difference_as_percent_of_the_mean_size": 113.3, "mean_absolute_difference_in_changes_between_members_as_percent_of_their_mean_size": 13.5}, "rev-vdW-DF2 against r²SCAN+rVV10": {"on_each_member's_sign": {"agree": 2, "disagree": 0, "too_close_to_tell": 1}, "on_each_pair's_order": {"agree": 3, "disagree": 0}, "mean_difference": 0.127, "mean_absolute_difference_as_percent_of_the_mean_size": 45.8, "mean_absolute_difference_in_changes_between_members_as_percent_of_their_mean_size": 13.5}, "CCSD(T) on a cluster against r²SCAN+rVV10": {"on_each_member's_sign": {"agree": 2, "disagree": 0, "too_close_to_tell": 1}, "on_each_pair's_order": {"agree": 3, "disagree": 0}, "mean_difference": 0.527, "mean_absolute_difference_as_percent_of_the_mean_size": 190.4, "mean_absolute_difference_in_changes_between_members_as_percent_of_their_mean_size": 19.2}, "RPBE against r²SCAN+rVV10": {"on_each_member's_sign": {"agree": 2, "disagree": 0, "too_close_to_tell": 1}, "on_each_pair's_order": {"agree": 3, "disagree": 0}, "mean_difference": 0.92, "mean_absolute_difference_as_percent_of_the_mean_size": 332.5, "mean_absolute_difference_in_changes_between_members_as_percent_of_their_mean_size": 13.5}, "ωB97M-V on a cluster against r²SCAN+rVV10": {"on_each_member's_sign": {"agree": 2, "disagree": 0, "too_close_to_tell": 1}, "on_each_pair's_order": {"agree": 3, "disagree": 0}, "mean_difference": 0.34, "mean_absolute_difference_as_percent_of_the_mean_size": 122.9, "mean_absolute_difference_in_changes_between_members_as_percent_of_their_mean_size": 19.2}}}, {"quantity": "the adsorption energy, in eV", "methods_and_checks": ["Plane-wave PAW DFT on slabs in VASP 6.6.1, with no zero-point terms. A learned potential proposed the structures, r²SCAN+rVV10 converged them, and any other method is a single point on those. Where 17 saddles from the same search were set against experiments, mostly for small molecules on silicon and metals, r²SCAN+rVV10's energy from the gas was off by 0.38 eV on average (70% of their mean size), and too low in 16. Against seven measured activation energies of eliminations from silanes, halodisilanes and germanes in the gas, r²SCAN+rVV10 with zero-point terms was off by 0.18 eV on average (8%), and missed our mark on the changes between like reactions (0.28 eV off, or about 100% of their mean size). On those molecules ωB97M-V (7%) and CCSD(T) (5%) met our marks. The highest step of one atom's removal didn't predict the measured activation energies of eight whole etches of Si and SiO₂, and missed our mark. Three of those, all by halogens or their atoms, had a stage for which no path to a stable product was found, and the other five were off by 0.8 eV on average (about 80%). These checks, and any counts of repeated searches, are from calculations in our DFT code, another code. The quickest 26 of 28 steps that were searched afresh in both codes had the same sort of outcome, though in one a search found only a part of the path. Their r²SCAN+rVV10 barriers and other energies differed by a mean 0.018 eV (under 2%), and by at most 0.05 eV but for two reaction energies (0.13 and 0.28 eV), whose searches probably found different products. The other 2 weren't compared. RPBE has no dispersion term, so can put a state that dispersion binds, as it does a large adsorbed molecule, far too high. The methods' agreement is therefore also counted without it. A value “on a cluster” is a hybrid's on the slab, corrected to the named method on a cluster that is cut from it, and so isn't independent of that hybrid's."], "members": [{"member": "(CH₃)₃", "r²SCAN+rVV10": -1.46, "CCSD(T) on a cluster": -1.26, "HSE06-D3(BJ)": -1.36, "rev-vdW-DF2": -1.37, "RPBE": -0.84, "ωB97M-V on a cluster": -1.31}, {"member": "F(CH₃)₂", "r²SCAN+rVV10": -1.35, "CCSD(T) on a cluster": -1.16, "HSE06-D3(BJ)": -1.25, "rev-vdW-DF2": -1.28, "RPBE": -0.79, "ωB97M-V on a cluster": -1.21}, {"member": "F₃", "r²SCAN+rVV10": -1.44, "CCSD(T) on a cluster": -1.27, "HSE06-D3(BJ)": -1.39, "rev-vdW-DF2": -1.37, "RPBE": -0.9, "ωB97M-V on a cluster": -1.33}], "agreement": {"margin": 0.03, "all methods but CCSD(T) on a cluster and RPBE and ωB97M-V on a cluster": {"on_each_member's_sign": {"agree": 3, "disagree": 0}, "on_each_pair's_order": {"agree": 2, "disagree": 0, "too_close_to_tell": 1}}, "all methods": {"on_each_member's_sign": {"agree": 3, "disagree": 0}, "on_each_pair's_order": {"agree": 2, "disagree": 0, "too_close_to_tell": 1}}, "HSE06-D3(BJ) against r²SCAN+rVV10": {"on_each_member's_sign": {"agree": 3, "disagree": 0}, "on_each_pair's_order": {"agree": 2, "disagree": 0, "too_close_to_tell": 1}, "mean_difference": 0.0833, "mean_absolute_difference_as_percent_of_the_mean_size": 5.9, "mean_absolute_difference_in_changes_between_members_as_percent_of_their_mean_size": 45.5}, "rev-vdW-DF2 against r²SCAN+rVV10": {"on_each_member's_sign": {"agree": 3, "disagree": 0}, "on_each_pair's_order": {"agree": 2, "disagree": 0, "too_close_to_tell": 1}, "mean_difference": 0.0767, "mean_absolute_difference_as_percent_of_the_mean_size": 5.4, "mean_absolute_difference_in_changes_between_members_as_percent_of_their_mean_size": 18.2}, "CCSD(T) on a cluster against r²SCAN+rVV10": {"on_each_member's_sign": {"agree": 3, "disagree": 0}, "on_each_pair's_order": {"agree": 2, "disagree": 0, "too_close_to_tell": 1}, "mean_difference": 0.187, "mean_absolute_difference_as_percent_of_the_mean_size": 13.2, "mean_absolute_difference_in_changes_between_members_as_percent_of_their_mean_size": 27.3}, "RPBE against r²SCAN+rVV10": {"on_each_member's_sign": {"agree": 3, "disagree": 0}, "on_each_pair's_order": {"agree": 2, "disagree": 0, "too_close_to_tell": 1}, "mean_difference": 0.573, "mean_absolute_difference_as_percent_of_the_mean_size": 40.5, "mean_absolute_difference_in_changes_between_members_as_percent_of_their_mean_size": 72.7}, "ωB97M-V on a cluster against r²SCAN+rVV10": {"on_each_member's_sign": {"agree": 3, "disagree": 0}, "on_each_pair's_order": {"agree": 2, "disagree": 0, "too_close_to_tell": 1}, "mean_difference": 0.133, "mean_absolute_difference_as_percent_of_the_mean_size": 9.4, "mean_absolute_difference_in_changes_between_members_as_percent_of_their_mean_size": 36.4}}}, {"quantity": "the reaction energy, in eV", "methods_and_checks": ["Plane-wave PAW DFT on slabs in VASP 6.6.1, with no zero-point terms. A learned potential proposed the structures, r²SCAN+rVV10 converged them, and any other method is a single point on those. Where 17 saddles from the same search were set against experiments, mostly for small molecules on silicon and metals, r²SCAN+rVV10's energy from the gas was off by 0.38 eV on average (70% of their mean size), and too low in 16. Against seven measured activation energies of eliminations from silanes, halodisilanes and germanes in the gas, r²SCAN+rVV10 with zero-point terms was off by 0.18 eV on average (8%), and missed our mark on the changes between like reactions (0.28 eV off, or about 100% of their mean size). On those molecules ωB97M-V (7%) and CCSD(T) (5%) met our marks. The highest step of one atom's removal didn't predict the measured activation energies of eight whole etches of Si and SiO₂, and missed our mark. Three of those, all by halogens or their atoms, had a stage for which no path to a stable product was found, and the other five were off by 0.8 eV on average (about 80%). These checks, and any counts of repeated searches, are from calculations in our DFT code, another code. The quickest 26 of 28 steps that were searched afresh in both codes had the same sort of outcome, though in one a search found only a part of the path. Their r²SCAN+rVV10 barriers and other energies differed by a mean 0.018 eV (under 2%), and by at most 0.05 eV but for two reaction energies (0.13 and 0.28 eV), whose searches probably found different products. The other 2 weren't compared. RPBE has no dispersion term, so can put a state that dispersion binds, as it does a large adsorbed molecule, far too high. The methods' agreement is therefore also counted without it. A value “on a cluster” is a hybrid's on the slab, corrected to the named method on a cluster that is cut from it, and so isn't independent of that hybrid's."], "members": [{"member": "(CH₃)₃", "r²SCAN+rVV10": -1.37, "CCSD(T) on a cluster": -1.23, "HSE06-D3(BJ)": -1.14, "rev-vdW-DF2": -1.26, "RPBE": -1.73, "ωB97M-V on a cluster": -1.25}, {"member": "F(CH₃)₂", "note": "It's to the lowest product found. The path's own is -1.11 eV in r²SCAN+rVV10.", "r²SCAN+rVV10": -1.17, "HSE06-D3(BJ)": -1.0, "rev-vdW-DF2": -1.1, "RPBE": -1.57}, {"member": "F₃", "r²SCAN+rVV10": -1.07, "CCSD(T) on a cluster": -1.08, "HSE06-D3(BJ)": -0.93, "rev-vdW-DF2": -1.0, "RPBE": -1.28, "ωB97M-V on a cluster": -1.0}], "agreement": {"margin": 0.03, "all methods but CCSD(T) on a cluster and RPBE and ωB97M-V on a cluster": {"on_each_member's_sign": {"agree": 3, "disagree": 0}, "on_each_pair's_order": {"agree": 3, "disagree": 0}}, "all methods": {"on_each_member's_sign": {"agree": 3, "disagree": 0}, "on_each_pair's_order": {"agree": 3, "disagree": 0}}, "HSE06-D3(BJ) against r²SCAN+rVV10": {"on_each_member's_sign": {"agree": 3, "disagree": 0}, "on_each_pair's_order": {"agree": 3, "disagree": 0}, "mean_difference": 0.18, "mean_absolute_difference_as_percent_of_the_mean_size": 15.0, "mean_absolute_difference_in_changes_between_members_as_percent_of_their_mean_size": 30.0}, "rev-vdW-DF2 against r²SCAN+rVV10": {"on_each_member's_sign": {"agree": 3, "disagree": 0}, "on_each_pair's_order": {"agree": 3, "disagree": 0}, "mean_difference": 0.0833, "mean_absolute_difference_as_percent_of_the_mean_size": 6.9, "mean_absolute_difference_in_changes_between_members_as_percent_of_their_mean_size": 13.3}, "RPBE against r²SCAN+rVV10": {"on_each_member's_sign": {"agree": 3, "disagree": 0}, "on_each_pair's_order": {"agree": 3, "disagree": 0}, "mean_difference": -0.323, "mean_absolute_difference_as_percent_of_the_mean_size": 26.9, "mean_absolute_difference_in_changes_between_members_as_percent_of_their_mean_size": 63.3}, "CCSD(T) on a cluster against r²SCAN+rVV10": {"on_each_member's_sign": {"agree": 2, "disagree": 0}, "on_each_pair's_order": {"agree": 1, "disagree": 0}, "mean_difference": 0.065, "mean_absolute_difference_as_percent_of_the_mean_size": 6.1, "mean_absolute_difference_in_changes_between_members_as_percent_of_their_mean_size": 50.0}, "ωB97M-V on a cluster against r²SCAN+rVV10": {"on_each_member's_sign": {"agree": 2, "disagree": 0}, "on_each_pair's_order": {"agree": 1, "disagree": 0}, "mean_difference": 0.095, "mean_absolute_difference_as_percent_of_the_mean_size": 7.8, "mean_absolute_difference_in_changes_between_members_as_percent_of_their_mean_size": 16.7}}}]}